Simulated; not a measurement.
{"formula": "CaTa2O6", "space_group": "Pnma", "property": "the electronic permittivity and Born charges in a chosen functional, on the same structure", "method": {"name": "the electrons' response, starting from the crystal as relaxed in r²SCAN", "program": "our DFT code", "settings": {"functional": "r2scan"}, "run_in": "r²SCAN", "as_run": ["Our DFT code calculated the response to a field by perturbation theory in r²SCAN, on the structure from r²SCAN."], "by_quantity": ["birefringence: r²SCAN, on the structure from r²SCAN, of the electrons alone, at long wavelengths; in size", "electronic permittivity: r²SCAN, on the structure from r²SCAN", "refractive index: r²SCAN, on the structure from r²SCAN, of the electrons alone, at long wavelengths"], "in_general": "Perturbation theory in the chosen functional, with no U, gives the electrons' response to a uniform field, with local fields and exchange and correlation. The structure and magnetic order stay the ground state's, so a difference between functionals is the electrons' alone. Against about 20 crystals' measurements, the mean permittivity in PBEsol was typically 10% high, in r²SCAN 4% high and in HSE06 2% off, more at narrow gaps. Our DFT code, or in a repeat VASP, gives the permittivity and the Born charges, and our own scripts impose the crystal's symmetry and the charges' sum rule, and take square roots for the indices."}, "notes": ["Our DFT code calculated the response to a field by perturbation theory in r²SCAN, on the structure from r²SCAN."], "structure": {"cell": {"a": 11.093, "b": 7.505, "c": 5.363}, "sites": [["Ca", "4c", 0.0419, 0.25, 0.0416], ["Ta", "8d", 0.1411, 0.5056, 0.538], ["O", "4c", 0.1449, 0.25, 0.4479], ["O", "4c", 0.378, 0.25, 0.1631], ["O", "8d", 0.0241, 0.5406, 0.2712], ["O", "8d", 0.2122, 0.061, 0.8704]], "relaxed_in": "r²SCAN", "starting_structure": "a measured one from the Crystallography Open Database"}, "values": {"electronic_permittivity_in_r²SCAN": 4.56, "refractive_index_in_r²SCAN": 2.135, "birefringence_in_r²SCAN": 0.182}, "notes_on_the_results": {"notes": ["Electronic permittivity ε∞, with the ions held: 4.67 along a, 4.89 along b and 4.12 along c, with a mean of 4.56. Well below the gap and above the vibrations, the mean gives a refractive index of 2.135, and the birefringence is 0.182.", "Born charges in e, as means over directions: Ca +2.62 (principal values +2.29, +2.40 and +3.16), Ta +6.90 (principal values +5.35, +7.42 and +7.93), O1 −2.92 (principal values −5.94, −1.59 and −1.24), O2 −2.90 (principal values −5.62, −1.76 and −1.32), O3 −2.55 (principal values −3.76, −2.21 and −1.68), O4 −2.74 (principal values −5.27, −1.78 and −1.18)."]}, "run_times": {"this_calculation": ["Our DFT code, r²SCAN single point (36 atoms, 24 k-points): 10 s on 4 vCPUs (AMD EPYC).", "Our DFT code, r²SCAN DFPT permittivity and Born charges with their ground state (36 atoms, 24 k-points, 128-point k-mesh for the field's response in a reduced basis): 7.5 min on 16 vCPUs (Intel Xeon).", "Together these used 2.0 vCPU-hours."]}}